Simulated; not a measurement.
{"series": "Guests in place of Co at the coincidence interface of B20 CoSi(001) with N-terminated TiN(111)", "what_changes": "the guest", "about": "These values are gathered from the members' own records, and the series may have further members that aren't given here. A pair of members is compared in the methods that have both. The methods disagree on it if two put it in opposite orders, each by more than any stated margin, and it's otherwise too close to tell if one is within that margin. Signs are counted likewise. A percentage is null where the mean size is within the margin. Agreement between methods doesn't show that they're right.", "quantities": [{"quantity": "segregation energy, in eV: the guest's lowest form at the interface less its lowest in the bulk, so negative where it's bound", "methods_and_checks": ["r²SCAN relaxations, from a learned potential's search, with the other methods as single points on those structures, scaled to their own lattices. They're at 0 K, with one guest in a small periodic cell. A guest is kept to its named sort of site, in the bulk too, though it may prefer another. In our tests on 6 cases at interfaces, twice the area moved the lowest segregation energy by 0.04 eV on average (8% of the mean size, and at most 0.11 eV), and the change in the work of separation by 0.07 eV on average (8% of the mean size, and at most 0.18 eV). Harder searches on other potentials found a form over 0.05 eV lower, in the bulk or at the interface, in none of 20 random cases, and on the faces in 4 of 20. None of those tests had a compound wire or SiO2. The perfect crystal's energy, from which a segregation energy counts, is corrected to a cell of 432 sites, by r²SCAN's change there, in every method. Too few measurements could be compared to pass or fail our segregation energies at interfaces. Against the only one, a loosely measured enthalpy at Al's interface with Al₂O₃, r²SCAN bound the guest too weakly, by 57% of the measured size."], "members": [{"member": "Al in place of Co", "note": "r²SCAN gives CoSi moments here that are probably that functional's error, and which have moved its values at such interfaces by up to about 30%. So the other methods are the better guide. In r²SCAN, at the interface, the final single point has forces of up to 0.44 eV/Å, so the form may lie somewhat lower. In r²SCAN and RPBE, at the interface, the cell without the guest is magnetic, which may be an artefact.", "r²SCAN": -2.12, "PBEsol": -2.14, "RPBE": -1.91}, {"member": "Si in place of Co", "note": "r²SCAN gives CoSi moments here that are probably that functional's error, and which have moved its values at such interfaces by up to about 30%. So the other methods are the better guide. In r²SCAN, at the interface, the final single point has forces of up to 0.41 eV/Å, so the form may lie somewhat lower. In r²SCAN and RPBE, at the interface, the cell without the guest is magnetic, which may be an artefact.", "r²SCAN": -2.7, "PBEsol": -2.63, "RPBE": -2.57}, {"member": "P in place of Co", "note": "r²SCAN gives CoSi moments here that are probably that functional's error, and which have moved its values at such interfaces by up to about 30%. So the other methods are the better guide. In r²SCAN, at the interface, the final single point has forces of up to 0.36 eV/Å, so the form may lie somewhat lower. In r²SCAN and RPBE, at the interface, the cell without the guest is magnetic, which may be an artefact.", "r²SCAN": -3.59, "PBEsol": -3.26, "RPBE": -3.19}, {"member": "Cl in place of Co", "note": "r²SCAN gives CoSi moments here that are probably that functional's error, and which have moved its values at such interfaces by up to about 30%. So the other methods are the better guide. In r²SCAN, at the interface, the final single point has forces of up to 0.46 eV/Å, so the form may lie somewhat lower. In r²SCAN and RPBE, at the interface, the cell without the guest is magnetic, which may be an artefact.", "r²SCAN": -4.38, "PBEsol": -3.91, "RPBE": -3.98}], "agreement": {"margin": 0.05, "all methods": {"on_each_member's_sign": {"agree": 4, "disagree": 0}, "on_each_pair's_order": {"agree": 6, "disagree": 0}}, "PBEsol against r²SCAN": {"on_each_member's_sign": {"agree": 4, "disagree": 0}, "on_each_pair's_order": {"agree": 6, "disagree": 0}, "mean_difference": 0.213, "mean_absolute_difference_as_percent_of_the_mean_size": 7.0, "mean_absolute_difference_in_changes_between_members_as_percent_of_their_mean_size": 22.6}, "RPBE against r²SCAN": {"on_each_member's_sign": {"agree": 4, "disagree": 0}, "on_each_pair's_order": {"agree": 6, "disagree": 0}, "mean_difference": 0.285, "mean_absolute_difference_as_percent_of_the_mean_size": 8.9, "mean_absolute_difference_in_changes_between_members_as_percent_of_their_mean_size": 13.0}}}, {"quantity": "change in the ideal work of separation, in eV for each guest, when the interface is parted into two free faces, with the guest on the face of the wire", "methods_and_checks": ["r²SCAN relaxations, from a learned potential's search, with the other methods as single points on those structures, scaled to their own lattices. They're at 0 K, with one guest in a small periodic cell. A guest is kept to its named sort of site, in the bulk too, though it may prefer another. In our tests on 6 cases at interfaces, twice the area moved the lowest segregation energy by 0.04 eV on average (8% of the mean size, and at most 0.11 eV), and the change in the work of separation by 0.07 eV on average (8% of the mean size, and at most 0.18 eV). Harder searches on other potentials found a form over 0.05 eV lower, in the bulk or at the interface, in none of 20 random cases, and on the faces in 4 of 20. None of those tests had a compound wire or SiO2. This sort missed its lab check, of the sign of a guest's effect on adhesion. With the guest in the lowest form that counted on either face, r²SCAN (in some cases r²SCAN+rVV10) had the right sign in 12 of 13 cases where it lowers a measured adhesion, and in 6 of 11 where it raises one (3 of 11 before we found values on oxides' faces unsound, and stopped counting them). With the guest kept on the wire's face those were 9 of 13 and 9 of 11. Most of the measurements are loose, and a bare face can be far more reactive than a real one."], "members": [{"member": "Al in place of Co", "note": "r²SCAN gives CoSi moments here that are probably that functional's error, and which have moved its values at such interfaces by up to about 30%. So the other methods are the better guide. In r²SCAN, at the interface, the final single point has forces of up to 0.44 eV/Å, so the form may lie somewhat lower. In r²SCAN and RPBE, at the interface, the cell without the guest is magnetic, which may be an artefact. In r²SCAN and RPBE, on the faces, the cell without the guest is magnetic, which may be an artefact.", "r²SCAN": 0.8, "PBEsol": 0.6, "RPBE": 0.67}, {"member": "Si in place of Co", "note": "r²SCAN gives CoSi moments here that are probably that functional's error, and which have moved its values at such interfaces by up to about 30%. So the other methods are the better guide. In r²SCAN, at the interface, the final single point has forces of up to 0.41 eV/Å, so the form may lie somewhat lower. In r²SCAN and RPBE, at the interface, the cell without the guest is magnetic, which may be an artefact. In r²SCAN and RPBE, on the faces, the cell without the guest is magnetic, which may be an artefact.", "r²SCAN": 0.57, "PBEsol": 0.27, "RPBE": 0.45}, {"member": "Cl in place of Co", "note": "r²SCAN gives CoSi moments here that are probably that functional's error, and which have moved its values at such interfaces by up to about 30%. So the other methods are the better guide. In r²SCAN, at the interface, the final single point has forces of up to 0.46 eV/Å, so the form may lie somewhat lower. In r²SCAN and RPBE, at the interface, the cell without the guest is magnetic, which may be an artefact. In r²SCAN and RPBE, on the faces, the cell without the guest is magnetic, which may be an artefact.", "r²SCAN": -3.38, "PBEsol": -3.22, "RPBE": -3.27}], "agreement": {"margin": 0.05, "all methods": {"on_each_member's_sign": {"agree": 3, "disagree": 0}, "on_each_pair's_order": {"agree": 3, "disagree": 0}}, "PBEsol against r²SCAN": {"on_each_member's_sign": {"agree": 3, "disagree": 0}, "on_each_pair's_order": {"agree": 3, "disagree": 0}, "mean_difference": -0.113, "mean_absolute_difference_as_percent_of_the_mean_size": 13.9, "mean_absolute_difference_in_changes_between_members_as_percent_of_their_mean_size": 11.0}, "RPBE against r²SCAN": {"on_each_member's_sign": {"agree": 3, "disagree": 0}, "on_each_pair's_order": {"agree": 3, "disagree": 0}, "mean_difference": -0.0467, "mean_absolute_difference_as_percent_of_the_mean_size": 7.6, "mean_absolute_difference_in_changes_between_members_as_percent_of_their_mean_size": 5.7}}}, {"quantity": "change in the ideal work of separation, in eV for each guest, when the interface is parted into two free faces, with the guest on the face of the other material", "methods_and_checks": ["r²SCAN relaxations, from a learned potential's search, with the other methods as single points on those structures, scaled to their own lattices. They're at 0 K, with one guest in a small periodic cell. A guest is kept to its named sort of site, in the bulk too, though it may prefer another. In our tests on 6 cases at interfaces, twice the area moved the lowest segregation energy by 0.04 eV on average (8% of the mean size, and at most 0.11 eV), and the change in the work of separation by 0.07 eV on average (8% of the mean size, and at most 0.18 eV). Harder searches on other potentials found a form over 0.05 eV lower, in the bulk or at the interface, in none of 20 random cases, and on the faces in 4 of 20. None of those tests had a compound wire or SiO2. This sort missed its lab check, of the sign of a guest's effect on adhesion. With the guest in the lowest form that counted on either face, r²SCAN (in some cases r²SCAN+rVV10) had the right sign in 12 of 13 cases where it lowers a measured adhesion, and in 6 of 11 where it raises one (3 of 11 before we found values on oxides' faces unsound, and stopped counting them). With the guest kept on the wire's face those were 9 of 13 and 9 of 11. Most of the measurements are loose, and a bare face can be far more reactive than a real one."], "members": [{"member": "Al in place of Co", "note": "r²SCAN gives CoSi moments here that are probably that functional's error, and which have moved its values at such interfaces by up to about 30%. So the other methods are the better guide. In r²SCAN, at the interface, the final single point has forces of up to 0.44 eV/Å, so the form may lie somewhat lower. In r²SCAN and RPBE, at the interface, the cell without the guest is magnetic, which may be an artefact. In r²SCAN and RPBE, on the faces, the cell without the guest is magnetic, which may be an artefact.", "r²SCAN": -0.85, "PBEsol": -1.27, "RPBE": -0.57}, {"member": "Si in place of Co", "note": "r²SCAN gives CoSi moments here that are probably that functional's error, and which have moved its values at such interfaces by up to about 30%. So the other methods are the better guide. In r²SCAN, at the interface, the final single point has forces of up to 0.41 eV/Å, so the form may lie somewhat lower. In r²SCAN and RPBE, at the interface, the cell without the guest is magnetic, which may be an artefact. In r²SCAN and RPBE, on the faces, the cell without the guest is magnetic, which may be an artefact.", "r²SCAN": -0.98, "PBEsol": -1.47, "RPBE": -0.66}], "agreement": {"margin": 0.05, "all methods": {"on_each_member's_sign": {"agree": 2, "disagree": 0}, "on_each_pair's_order": {"agree": 1, "disagree": 0}}, "PBEsol against r²SCAN": {"on_each_member's_sign": {"agree": 2, "disagree": 0}, "on_each_pair's_order": {"agree": 1, "disagree": 0}, "mean_difference": -0.455, "mean_absolute_difference_as_percent_of_the_mean_size": 49.7, "mean_absolute_difference_in_changes_between_members_as_percent_of_their_mean_size": 53.8}, "RPBE against r²SCAN": {"on_each_member's_sign": {"agree": 2, "disagree": 0}, "on_each_pair's_order": {"agree": 1, "disagree": 0}, "mean_difference": 0.3, "mean_absolute_difference_as_percent_of_the_mean_size": 32.8, "mean_absolute_difference_in_changes_between_members_as_percent_of_their_mean_size": 30.8}}}]}